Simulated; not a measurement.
{"formula": "Cs3Sr2I2Cl5", "space_group": "I4/mmm", "property": "electric field gradients and quadrupole couplings", "method": {"name": "r²SCAN+rVV10", "program": "dft", "known_error": "In our tests on 74 crystals, 83 quadrupole couplings of various elements lay typically 10% from the measured ones, and within 25% four times in five, though small ones can be far off."}, "notes": ["The gradients are for atoms at rest. Vzz is the tensor's principal value of largest size. A coupling is the size of eQVzz/h, for the isotope's tabulated quadrupole moment Q (Stone, IAEA, INDC(NDS)-0833, 2021). A site's number counts its element's sites in the structure's order.", "Spin–orbit coupling is left out, which can move the gradients at and beside I. In our tests it moved some heavy elements' by next to nothing, and Bi's in Bi₂Se₃ by over half.", "The remaining notes are on the crystal's structure and ground state.", "The gap of a halide in r²SCAN+rVV10 is typically 25 to 35% too narrow, by our tests.", "With spin–orbit coupling a gap in r²SCAN+rVV10 is usually too narrow, so it needn't be nearer the real one than the gap without."], "structure": {"cell": {"a": 5.622, "c": 30.171}, "sites": [["Cs", "2a", 0, 0, 0], ["Cs", "4e", 0, 0, 0.1737], ["Sr", "4e", 0, 0, 0.4065], ["I", "4e", 0, 0, 0.2996], ["Cl", "2b", 0, 0, 0.5], ["Cl", "8g", 0, 0.5, 0.0897]], "relaxed_in": "r²SCAN+rVV10", "starting_structure": "a calculated one from the Alexandria database"}, "values": {"sites": {"Cs1": {"Vzz_1e21_V_per_m2": 0.73, "asymmetry": 0.0, "isotope": "133Cs", "quadrupole_coupling_size_MHz": 0.06, "highest_NQR_line_MHz": 0.013}, "Cs2": {"Vzz_1e21_V_per_m2": -0.66, "asymmetry": 0.0, "isotope": "133Cs", "quadrupole_coupling_size_MHz": 0.055, "highest_NQR_line_MHz": 0.012}, "Sr": {"Vzz_1e21_V_per_m2": 1.1, "asymmetry": 0.0, "isotope": "87Sr", "quadrupole_coupling_size_MHz": 8.14, "highest_NQR_line_MHz": 1.36}, "I": {"Vzz_1e21_V_per_m2": 3.09, "asymmetry": 0.0, "isotope": "127I", "quadrupole_coupling_size_MHz": 51.4, "highest_NQR_line_MHz": 15.4}, "Cl1": {"Vzz_1e21_V_per_m2": 1.71, "asymmetry": 0.0, "Vzz_axis": "along c (towards a neighbouring Sr)", "isotope": "35Cl", "quadrupole_coupling_size_MHz": 3.37, "highest_NQR_line_MHz": 1.69}, "Cl2": {"Vzz_1e21_V_per_m2": 1.31, "asymmetry": 0.57, "Vzz_axis": "at right angles to c (towards a neighbouring Sr)", "isotope": "35Cl", "quadrupole_coupling_size_MHz": 2.6, "highest_NQR_line_MHz": 1.37}}}, "ground_state": {"method": "r²SCAN+rVV10", "program": "dft", "energy_above_hull_meV_per_atom": 33, "magnetic_order": "none"}, "notes_on_the_results": {"notes": ["By Löwdin's projections, Cl1's p orbital along the axis of Vzz holds 1.81 electrons, and the two across it 1.85 each on average; Cl2's p orbital along the axis of Vzz holds 1.81 electrons, and the two across it 1.84 each on average. These counts move charge from anions to cations, so they compare only between sites with like neighbours, and to about 0.03 electron. In our tests an imbalance of under 0.2 electron followed the gradient poorly."]}, "run_times": {"this_property": ["r²SCAN+rVV10 single point with electric field gradients (12 atoms, 100 k-points): 24 s on 4 vCPUs (Intel Xeon).", "r²SCAN+rVV10 single point (12 atoms, 100 k-points): 33 s on 4 vCPUs (Intel Xeon).", "Together these used 3.8 vCPU-minutes."]}}